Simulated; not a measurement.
{"formula": "FeSbS", "space_group": "Pbca", "property": "Bader charges", "method": {"name": "r²SCAN, with Bader's analysis of the density", "program": "our DFT code", "known_error": "In our tests on over 100 crystals, our DFT code's and VASP's mean charges of an element differed by 0.01 e in the median, and by about 0.3 e at most, in perchlorates, where our DFT code's match a calculation with all the electrons."}, "notes": ["A Bader charge is not an oxidation state: in a salt it's usually smaller, and in an alloy it also counts how the atoms share the space.", "Our own script averages the atoms' charges, and gives any maximum of the density on a bond between two like atoms of a non-metal or metalloid to those atoms.", "The values leave out spin–orbit coupling."], "caution": "The crystal's structure or ground state is in some doubt; see the notes after the results.", "values": {"mean_charges_e": {"Fe": 0.38, "Sb": 0.37, "S": -0.74}, "mean_basin_volumes_Å3": {"Fe": 10.8, "Sb": 20.9, "S": 17.3}}, "structure": {"cell": {"a": 5.905, "b": 5.927, "c": 11.184}, "sites": [["Fe", "8c", 0.0153, 0.1186, 0.1004], ["Sb", "8c", 0.1244, 0.0046, 0.3198], ["S", "8c", 0.1396, 0.7281, 0.5664]], "relaxed_in": "r²SCAN", "starting_structure": "a guess, made by putting other elements into another crystal's structure, and relaxing or resizing it with learned potentials"}, "ground_state": {"method": "r²SCAN", "program": "our DFT code", "energy_above_hull_meV_per_atom": 127, "magnetic_order": "none"}, "notes_on_the_results": {"notes": ["The remaining notes are on the crystal's structure and ground state.", "Another structure of this formula, a measured one (COD 9000017) in space group P2_1/c, lies 13 meV per atom below the crystal.", "Without spin–orbit coupling, a narrow gap in r²SCAN of a compound of Sb, Te, Hg or Tl can be too wide as well as too narrow."]}, "run_times": {"this_property": ["Our DFT code, r²SCAN single point with Bader charges (24 atoms, 100 k-points): 15 s on 16 vCPUs (AMD EPYC)."]}}